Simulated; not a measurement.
{"step": "Co(CH2CHCH)(CO)3* → Co(CO)3* + CH2CHCH*", "face": "CoSi₂(110)", "about": "Part of a network of reactions for the thermal atomic layer deposition of CoSi2 on itself. The slab was cut from the crystal at rev-vdW-DF2's lattice (a = 5.349 Å), and is 7.6 Å thick, with its lowest 60% of atoms held and Co and Si outermost. In rev-vdW-DF2 its surface energy is 16% above that of the lowest face that was tried, (111), at chemical potentials midway between those of the film's equilibria with its two neighbouring solids. In rev-vdW-DF2's tests of this slab with Cl, CO and an adatom, a finer k-mesh than the energies' moved an energy of adsorption by up to 0.03 eV (1.8%), a wider cell (where the site was the same) by 0.02 eV (1.3%), and more held layers by 0.03 eV (1.8%), where the percentages are of those energies' mean size.", "method": "Plane-wave PAW DFT in our DFT code. rev-vdW-DF2 made the structures and vibrations, from starts that learned potentials proposed, and r²SCAN+rVV10, optB88-vdW and RPBE are single points on those structures. optB88-vdW is close kin to rev-vdW-DF2, so their agreement shows little, and RPBE has no dispersion, so it binds large fragments too weakly. A star marks what is adsorbed. Each fragment is alone in its cell on a clean face, where a film that grows is crowded and rough. Energies are electronic, with no zero-point energy unless they say so. The slab is Co40Si80, with its lowest 72 atoms held, in a cell of 1.62 nm² by 25 Å, with a dipole correction. Its k-mesh is 2×2 shifted for structures and 2×2 shifted for energies, which are extrapolated from a Gaussian smearing of 0.2 eV. Each energy had a search for lower electronic states. rev-vdW-DF2's also tested for a magnet, and the other methods have spin only where it found one. Wavenumbers are with the slab held still, so by the reduced mass the stretch of a bond to one of its atoms is too low, by up to about half where that atom is much the lighter. Reactants and products are each at their lowest found, and apart, from runs that aren't among those timed here. Atoms count as bonded within 1.22 times the sum of their covalent radii plus 0.1 Å, and hollows of different stacking aren't told apart.", "search": "The learned potential PET-MAD began 32 scans, and refined the lowest, which it also tried at 24 other places. Another learned potential climbed from 32 copies of the lowest tops. DFT tried 4 of the lowest paths, and a lower one may exist. Moves between sites and conformers are taken to be faster than the step. One calculator jumped between all these structures, which is the likely cause of any warning on its trajectory's energy.", "known_errors": ["Against 15 barriers of small molecules on Ru, Rh, Ir and NiAl, derived from measurements (three are those of functionals that match molecular beams, one of them RPBE), the mean absolute error was 0.41 eV (46% of the mean size) in rev-vdW-DF2, 0.50 (55%) in r²SCAN+rVV10, 0.35 (39%) in optB88-vdW and 0.16 (18%) in RPBE. On average rev-vdW-DF2 put the 7 from the gas 0.56 eV (77%) too low, the 5 splittings on the surface 0.29 eV (31%) too low and the 3 recombinations 0.28 eV (22%) too high. In rev-vdW-DF2, 29 differences between them of over 0.2 eV (0.87 on average) were 58% off, and 86% had the right sign. So rev-vdW-DF2 missed our pass mark (0.2 eV and 25%, with differences under 50% off and 85% right in sign). RPBE met it. Trends between faces are barely tested. No measured case had a halogen, a precursor or a large ligand, or was on Mo or a silicide.", "In all 26 whole reactions that were checked against tabulated enthalpies (of metal halides, carbonyls and RuO₄), all four methods put the way from the gaseous precursor to the film too far uphill, by a mean 1.6 to 1.9 eV a molecule (47% to 57% of the mean size). Their spread doesn't show this error, and how it's shared among the steps is unknown.", "A random 162 steps were searched again on PET-MAD alone, about three times as hard and from another seed. In rev-vdW-DF2 its top was over 0.1 eV lower (about 14% of a typical barrier) in 24, and that much higher in 11. Only 10 of the lower ones were converged saddles that lead to the products, and those were at most 0.5 eV lower.", "As a test of the program alone, VASP made r²SCAN+rVV10 single points on the same structures for 1099 steps of smaller fragments without spin. Its barriers differed from our DFT code's by a mean 0.004 eV (0.6% of their mean size), and by at most 0.03."], "outcome": "The top is a saddle that was converged on DFT's forces, with a negative curvature along its mode. DFT relaxations from its two sides gave the structures before and after it. Those could stop at 0.05 eV/Å, so either may be a shelf and no true minimum.", "top_above_the_reactants_eV": {"rev-vdW-DF2": 0.2, "r²SCAN+rVV10": 0.38, "optB88-vdW": 0.17, "RPBE": 0.17, "range": "0.21 eV, 91% of their mean size (0.21 eV without RPBE)"}, "reaction_energy_eV": {"rev-vdW-DF2": -1.26, "r²SCAN+rVV10": -1.25, "optB88-vdW": -1.29, "RPBE": -1.53, "range": "0.28 eV, 21% of their mean size (0.04 eV without RPBE)", "signs": "agree"}, "rates": {"about": "By transition-state theory, at kT/h over the highest in free energy of the top and the two sides, with no tunnelling, diffusion or count of equivalent paths. Where two fragments meet, a constant is per site, and is to be multiplied by both coverages. The adsorbate's atoms vibrate harmonically on a rigid slab, with imaginary modes and those under 50 cm⁻¹ raised to that, which understates the entropy of what is loosely bound.", "°C": [200, 300, 400], "forward": {"rev-vdW-DF2_zero_point_change_to_the_top_eV": -0.04, "rev-vdW-DF2_prefactor_over_the_top_at_300_°C_per_s": "1.4e+13", "log10_rate_constant_per_s": {"rev-vdW-DF2": [11.4, 11.8, 12.0], "r²SCAN+rVV10": [9.4, 10.1, 10.6], "optB88-vdW": [11.7, 12.0, 12.2], "RPBE": [11.6, 12.0, 12.2], "range": [2.3, 1.9, 1.6], "range_without_RPBE": [2.3, 1.9, 1.6]}}, "backward": {"rev-vdW-DF2_zero_point_change_to_the_top_eV": -0.02, "rev-vdW-DF2_prefactor_over_the_top_at_300_°C_per_s": "2.2e+12", "log10_rate_constant_per_s": {"rev-vdW-DF2": [-3.0, -0.3, 1.6], "r²SCAN+rVV10": [-4.9, -1.9, 0.3], "optB88-vdW": [-3.1, -0.4, 1.5], "RPBE": [-5.6, -2.5, -0.2], "range": [2.6, 2.2, 1.8], "range_without_RPBE": [1.9, 1.6, 1.3]}}}, "in_rev-vdW-DF2": {"apart": {"Co(CH2CHCH)(CO)3*": "Co to 1 Co and 1 Si; C to 1 Co and 1 Si (×2); C to 1 Si; O to 1 Si", "Co(CO)3*": "Co to 2 Co and 2 Si; C to 1 Co", "CH2CHCH*": "C to 1 Co and 1 Si; C to 1 Co; C to 1 Si"}, "along_the_path": {"before": {"eV_against_the_top_on_the_structures_mesh": -0.12, "parting_Co1–C2_Å": 2.12, "bonded": "Co to 1 Co and 1 Si; C to 1 Co and 1 Si; C to 1 Co (×2); C to 1 Si"}, "top": {"eV_against_the_top_on_the_structures_mesh": 0.0, "parting_Co1–C2_Å": 2.51, "bonded": "Co to 1 Co and 1 Si; C to 1 Co and 1 Si; C to 1 Co (×2); C to 1 Si"}, "after": {"eV_against_the_top_on_the_structures_mesh": -1.29, "parting_Co1–C2_Å": 4.28, "bonded": "Co to 2 Si; C to 1 Co and 1 Si; C to 1 Co (×2); C to 1 Si"}}, "at_the_top": {"bonds_to_the_slab_Å": {"Co1–Si(s)": [2.41], "Co1–Co(s)": [2.56], "C2–Si(s)": [1.92], "C2–Co(s)": [2.09], "C4–Co(s)": [2.07], "C6–Si(s)": [1.94], "C9–Co(s)": [1.88]}, "own_bonds_Å": {"C2–C4": 1.43, "C4–C6": 1.51, "Co1–C9": 1.97, "C9–O10": 1.18, "Co1–C11": 1.79, "C11–O12": 1.16, "Co1–C13": 1.75, "C13–O14": 1.15}, "bader_charge_e": -1.57, "bader_charges_e": {"Co1": 0.48, "C2": -0.77, "C4": -0.1, "C6": -0.6, "C9": 0.76, "O10": -1.1, "C11": 0.84, "O12": -1.1, "C13": 0.95, "O14": -1.1}, "work_function_eV": {"clean": 5.1, "with_it": 5.18}, "d_band_centre_of_the_bonded_atoms_when_clean_eV": -1.15, "largest_move_of_a_slab_atom_Å": 0.19, "wavenumbers_cm-1": "76i 40 51 72 90 101 121 158 176 216 236 296 300 357 363 372 398 426 464 478 486 502 528 541 612 734 791 876 950 1071 1076 1147 1221 1322 1392 1820 1917 2010 2926 2983 3012 3042", "structure_Å": "Co1 0.00 0.00 1.77; C2 1.97 1.54 1.52; H3 1.57 2.48 1.90; C4 3.26 1.14 2.00; H5 3.70 1.77 2.78; C6 3.87 -0.23 1.83; H7 4.96 -0.16 1.92; H8 3.52 -0.97 2.57; C9 1.14 -1.60 1.95; O10 1.45 -2.18 2.93; C11 -1.48 -0.86 2.29; O12 -2.24 -1.34 3.02; C13 0.08 0.84 3.31; O14 0.13 1.36 4.33; Co(s) 1.17 -1.51 0.07; Si(s) 1.28 0.79 -0.11; Co(s) 3.42 1.79 0.04; Si(s) 3.37 -0.74 0.02"}}, "notes": ["Whatever has over nine atoms other than H is in a wider cell than the rest. Each energy is taken against its own cell's clean slab.", "Past the top further bonds part, to give Co(CO)2* + CH2CHCH* + CO*, so the path doesn't end at the equation's products, and any backward rate follows only from detailed balance."], "run_times": ["a search for a fragment's poses with the learned potential PET-MAD (134 atoms): 2,175 s on 16 vCPUs (AMD EPYC).", "a search for a step's saddles with the learned potential PET-MAD (134 atoms): 1,535 s on 16 vCPUs (AMD EPYC).", "rev-vdW-DF2 search for a saddle and its ends in our DFT code, with the learned potential PET-MAD choosing the steps, 2 runs (134 atoms): 1,055 to 3,097 s each on 16 vCPUs (AMD EPYC).", "rev-vdW-DF2 relaxation of a slab in our DFT code (120 atoms): 55 s on 16 vCPUs (AMD EPYC).", "rev-vdW-DF2 single point on a slab in our DFT code, with a search for lower electronic states, 3 runs (120 to 134 atoms): 35 to 497 s each on 16 vCPUs (AMD EPYC).", "r²SCAN+rVV10 single point on a slab in our DFT code, with a search for lower electronic states, 2 runs (120 to 134 atoms): 339 to 396 s each on 16 vCPUs (Intel Xeon).", "optB88-vdW single point on a slab in our DFT code, with a search for lower electronic states, 2 runs (120 to 134 atoms): 43 to 44 s each on 16 vCPUs (AMD EPYC).", "RPBE single point on a slab in our DFT code, with a search for lower electronic states, 2 runs (120 to 134 atoms): 32 to 92 s each on 16 vCPUs (AMD EPYC, Intel Xeon).", "searches for saddles and their ends with a learned potential, and not DFT (134 atoms): 38 s on one shared H100.", "rev-vdW-DF2 force constants of an adsorbate by finite differences in our DFT code, 3 runs (134 atoms): 1,015 to 1,279 s each on 16 vCPUs (AMD EPYC, Intel Xeon)."]}